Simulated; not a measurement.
{"formula": "Cu2O(SeO3)2", "space_group": "Pba2", "property": "spin–orbit splittings at the band edges", "method": {"name": "r²SCAN with spin–orbit coupling", "program": "dft", "known_error": "In our tests on 11 semiconductors with no atom heavier than tellurium, r²SCAN's split-off energies were typically 5% under the measured ones (in Carrier and Wei, arXiv:cond-mat/0403409), while its gaps are usually too narrow, and its spin splittings have had only one test against measurement (Sakano et al., arXiv:1205.3005)."}, "notes": ["The bands, and so the gap, were made self-consistent with spin–orbit coupling, with no atom moved.", "Coordinates of k are in the reciprocal axes of the conventional cell.", "The remaining notes are on the crystal's structure and ground state.", "r²SCAN binds monovalent Cu in oxides too weakly against divalent Cu and the metal, by about 0.1 eV for each Cu atom in our test against measurement. So it makes Cu₂O unstable against CuO and Cu, though the real one is stable.", "r²SCAN+rVV10 puts Cu's and Ag's filled d levels too high, so such a compound's gap is typically 0.8 to 1.5 eV too narrow, and can close."], "values": {"r²SCAN_gap_without_the_coupling_eV": 0.64, "r²SCAN_gap_with_the_coupling_eV": 0.64, "valence_top_at": "near k = (0.17, 0, 0.5)", "conduction_bottom_at": "zone-boundary point k = (0, 0, 0.5)", "valence_spin_splitting_meV": 1, "conduction_spin_splitting_meV": 0, "conduction_spin_splitting_coefficient_α_eV_Å": "under 0.05"}, "structure": {"cell": {"a": 6.612, "b": 10.934, "c": 3.7}, "sites": [["Cu", "4c", 0.1839, 0.0654, 0], ["Se", "4c", 0.1012, 0.328, 0.2804], ["O", "2a", 0, 0, 0.6948], ["O", "4c", 0.0348, 0.2081, -0.0038], ["O", "4c", 0.1437, 0.6238, 0.3619], ["O", "4c", 0.1681, 0.426, 0.9408]], "relaxed_in": "r²SCAN+rVV10", "starting_structure": "a guess, made by putting other elements into another crystal's structure, and relaxing or resizing it with learned potentials"}, "ground_state": {"method": "r²SCAN+rVV10", "program": "dft", "energy_above_hull_meV_per_atom": 111, "magnetic_order": "none"}, "notes_on_the_results": {"notes": ["Without the coupling, neither edge is a threefold level that lies clear of the other bands, so no split-off energy is given.", "Spins at the valence edge: the band's two branches lie 1.3 meV apart. The edge lies 0.158 Å⁻¹ from the zone-boundary point k = (0, 0, 0.5), where time reversal makes them meet, and 6.1 meV higher than the band there. That is more than the splitting, so the edge has been moved by something else, and no linear coefficient describes it.", "Spins at the conduction edge: the band's two branches lie within 1 meV of each other. Near the zone-boundary point k = (0, 0, 0.5) they have no splitting that is linear in k, or one with a coefficient under 0.05 eV Å. The fit gives about 0.008, which is too small to be resolved here."]}, "run_times": {"this_property": ["r²SCAN single point, 2 runs (22 atoms): 13 s (36 k-points) and 32 s (150 k-points) on 4 vCPUs (AMD EPYC).", "r²SCAN single point with band energies, 3 runs (22 atoms, 135 k-points): from 14 s (bands at 17 k-points) to 27 s (bands at 119 k-points) on 16 vCPUs (AMD EPYC), summing to 56 s.", "r²SCAN+SOC single point with band energies (22 atoms, 60 k-points, with a search for the band edges over many further k-points): 78 s on 16 vCPUs (AMD EPYC).", "Together these used 39 vCPU-minutes."]}}